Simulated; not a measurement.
{"material": "amorphous SiO₂/largely crystalline HfO₂ with an oxide layer of 50% B and 50% Pa, at 3.6×10¹⁴ cations/cm²", "family": "thinner and thicker dipole layers between amorphous silica and largely crystalline hafnia", "design": {"dopant": "Pa", "codopant": "B", "share": 50, "cations": 4}, "added_cations_1e14_per_cm2": {"B": 1.81, "Pa": 1.81}, "method": "Learned potentials made this structure. NEP89 quenched the two films, and PET-MAD relaxed them, and then, with every mass set to 25 u, melted the middle of the stack at 5000 K, held it at 3200 K for 4.5 ps, cooled it to 1400 K in 9 ps and then to 100 K, and relaxed it. r²SCAN at 500 eV (PAW, Γ point, dipole correction) then relaxed it for up to 12 steps, towards 0.12 eV/Å. Atoms tagged 0 stayed where the potentials put them, and those tagged 2 moved as one body. The undoped stacks' and crystalline oxides' values were calculated beforehand in the DFT code, with the same PAW files. A threshold shift is the vacuum step of a blank, which is the same stack with a layer of HfO₂, less this stack's. The blank's layer has as many cations as this one. What HSE06 adds to the blank is taken from a blank with eight. No cell was tested for whether bonds still join the silica to the hafnia.", "check_against_measurements": "At this dose the method failed its check. With La, Al and Y, mean shifts from the blank were 0.165 V off, where predicting no shift gives 0.166, though the three came out in the measured order. From the stack with no layer, which wasn't the check's zero, they were 0.05 V off. The measured values were interpolated or scaled from other doses, and the other elements and quantities are unchecked at this one. No measured shift was compared for B. No measured shift was compared for Pa.", "limits": "There is no silicon channel, gate metal or fixed charge, and the layer was put at the interface by hand. The potentials have no explicit long-range electrostatics. PET-MAD's energies favour large dipoles more than r²SCAN's do, so it probably exaggerates differences between layers. The slab's free faces can set its gap. The melt's height is fixed by an assumed volume for each oxide, which the added thickness mostly repeats.", "note": "This is one small glass. Its step scatters from glass to glass by 0.6 to 1.2 V, depending on the layer, so only the mean of many is a prediction. A state's shares are as the DFT code divides it among the atoms, and another division would give other shares.", "zero_of_the_shifts": "The blank only adds HfO₂ to HfO₂, which should shift nothing, yet its vacuum step lies 0.21 ± 0.05 V from that of the stack with no layer, for an unknown cause. So the zero of these shifts is unsure by about that much, and those from the blank were mostly more negative than the measured ones.", "threshold_shift_of_all_cells_V": {"mean": -0.231, "standard_error": 0.065, "cells": 126, "mean_from_the_stack_with_no_layer": -0.014}, "r2SCAN": {"vacuum_step_hafnia_less_silica_eV": -0.054, "slab_gap_eV": 2.583, "highest_filled_state_shares": {"Si": 0.0, "O": 0.95, "Hf": 0.05, "Pa": 0.0, "B": 0.0}, "lowest_empty_state_shares": {"Si": 0.0, "O": 0.09, "Hf": 0.0, "Pa": 0.9, "B": 0.0}, "threshold_shift_V": -1.547, "largest_force_left_eV_per_angstrom": 0.703, "dopants": {"B": {"effective_coordination_number": 2.94, "oxygen_bond_angstrom": 1.368, "share_of_its_oxygens_on_Si": 0.33, "share_of_its_oxygens_on_Hf": 0.17}, "Pa": {"effective_coordination_number": 5.92, "oxygen_bond_angstrom": 2.215, "share_of_its_oxygens_on_Si": 0.15, "share_of_its_oxygens_on_Hf": 0.69}}, "Si_O_Si_bridges": 45, "oxygens_on_one_Si": 6, "O_O_bonds": 0}, "structure_from_the_learned_potentials": {"cell_angstrom": [10.5, 10.5, 28.0], "elements": "Si Si O O Si O O Si O Si Si Si O O O O Si Si O O O O Si O O O O O Si O Si O O O O O Si O Si O Si O O O O O O O O O Si O Si Si Si Si O Si O O O O O Si Si O O O O O O Si O O O O O O Hf O O O O O Hf O O Hf O Hf O O Hf O O O Hf Hf O Hf Hf O O Hf O O O O Hf Hf O Hf Hf Hf O O O O Hf O O O O O O O Hf O Hf Hf O O Hf O O O O Hf Hf Hf O Hf O O Pa O O O O Pa O B B O O O", "tags": "100111101110010111010010101001011010100111000111111010001110000100111010112212212112222221111121121222211212222121211112221111112122212121211122111111111111", "positions_angstrom": [[7.049, 4.358, 13.275], [10.06, 7.42, 6.408], [2.42, 7.739, 7.547], [3.73, 8.256, 9.906], [10.305, 0.581, 12.654], [0.812, 3.313, 9.714], [6.373, 5.755, 10.1], [6.4, 3.985, 6.955], [5.367, 0.115, 10.721], [1.556, 4.364, 13.218], [7.606, 1.27, 12.584], [7.18, 6.887, 6.102], [9.618, 8.591, 7.46], [1.643, 3.475, 14.582], [2.889, 2.609, 8.471], [0.797, 9.225, 9.82], [1.248, 2.436, 11.021], [7.718, 5.221, 9.415], [6.654, 5.325, 6.012], [0.122, 4.775, 12.633], [2.307, 5.9, 5.751], [6.117, 7.909, 5.371], [5.115, 5.307, 11.062], [0.992, 3.598, 6.945], [4.233, 4.337, 10.092], [8.722, 7.001, 5.542], [10.12, 7.154, 11.428], [6.251, 1.048, 8.519], [8.091, 9.01, 7.825], [4.298, 6.571, 11.637], [3.432, 8.661, 8.397], [2.02, 1.032, 10.591], [5.33, 5.99, 16.863], [0.709, 1.144, 8.392], [5.672, 4.57, 12.386], [4.889, 4.062, 7.524], [9.643, 6.066, 12.558], [2.571, 5.163, 8.225], [4.986, 8.916, 5.996], [2.012, 8.089, 11.851], [1.55, 0.095, 9.327], [10.224, 9.599, 12.064], [0.806, 8.001, 5.504], [0.138, 6.085, 7.169], [6.625, 2.439, 6.374], [2.095, 9.506, 17.272], [7.702, 1.092, 10.942], [8.122, 5.446, 12.666], [10.38, 1.866, 11.67], [9.125, 5.435, 9.918], [3.587, 8.017, 11.499], [2.778, 10.134, 8.39], [0.541, 8.469, 11.273], [1.266, 2.675, 8.28], [3.678, 4.028, 8.591], [6.469, 0.862, 6.894], [0.303, 0.318, 15.588], [4.988, 0.102, 12.328], [6.84, 4.434, 14.873], [7.447, 4.266, 8.154], [7.717, 10.283, 6.838], [4.834, 8.659, 7.603], [3.55, 8.438, 5.31], [6.753, 0.296, 9.879], [1.484, 5.181, 6.999], [7.299, 7.582, 7.588], [2.139, 3.339, 12.053], [7.644, 9.514, 9.321], [8.904, 0.777, 13.41], [5.354, 0.035, 5.969], [4.32, 9.117, 12.465], [2.321, 7.546, 5.932], [10.156, 0.604, 18.448], [2.434, 5.709, 13.514], [3.624, 4.325, 22.639], [6.069, 7.819, 22.687], [7.727, 0.806, 19.023], [6.389, 6.067, 20.875], [7.506, 0.819, 21.155], [7.184, 7.81, 14.912], [3.668, 6.064, 20.678], [7.42, 2.824, 12.902], [10.344, 7.754, 19.004], [8.923, 9.567, 20.678], [7.506, 4.318, 21.161], [8.877, 7.819, 22.636], [3.623, 0.82, 22.63], [2.257, 7.816, 21.156], [6.064, 0.815, 22.68], [1.2, 4.383, 17.443], [5.015, 0.87, 18.795], [2.483, 0.933, 18.975], [8.878, 9.392, 18.479], [7.77, 4.325, 18.912], [8.87, 0.821, 22.631], [6.427, 0.263, 13.102], [1.17, 7.722, 17.557], [10.171, 6.067, 22.264], [7.973, 5.909, 16.864], [2.257, 4.318, 21.161], [4.922, 9.565, 22.258], [6.388, 2.569, 20.872], [1.143, 9.568, 20.877], [6.594, 4.331, 16.93], [4.06, 4.583, 14.773], [6.068, 4.314, 22.69], [4.817, 10.009, 16.621], [8.916, 2.572, 20.678], [4.92, 6.066, 22.266], [2.254, 0.819, 21.159], [3.667, 2.575, 20.68], [9.068, 6.046, 18.624], [7.509, 7.817, 21.16], [3.92, 2.626, 18.558], [1.138, 6.066, 20.869], [9.843, 8.577, 16.711], [2.565, 7.796, 19.094], [7.791, 7.728, 19.049], [9.094, 2.542, 18.528], [8.875, 4.325, 22.636], [3.67, 9.565, 20.674], [1.137, 2.568, 20.869], [0.045, 2.723, 17.081], [2.497, 6.103, 17.168], [5.101, 4.247, 18.54], [9.872, 6.855, 13.969], [1.214, 1.002, 17.241], [7.378, 9.601, 17.076], [10.17, 9.566, 22.266], [4.002, 6.074, 18.51], [0.819, 7.815, 22.686], [0.813, 0.819, 22.688], [4.919, 2.568, 22.265], [4.87, 7.974, 18.247], [0.818, 4.315, 22.687], [10.315, 4.38, 18.896], [3.626, 7.818, 22.629], [3.716, 9.652, 18.508], [10.168, 2.568, 22.263], [8.945, 7.199, 15.609], [7.671, 2.49, 17.069], [6.421, 0.83, 17.371], [6.393, 9.566, 20.867], [8.916, 6.069, 20.678], [3.666, 2.524, 14.796], [2.576, 2.764, 17.013], [2.575, 0.758, 15.347], [2.544, 4.313, 19.031], [4.155, 1.316, 13.024], [5.518, 8.009, 16.068], [5.15, 2.445, 16.567], [1.327, 0.502, 14.76], [3.536, 5.821, 14.354], [1.232, 0.614, 13.423], [4.044, 7.018, 14.74], [10.493, 6.049, 16.886]]}, "structure_after_r2SCAN": {"cell_angstrom": [10.5, 10.5, 28.0], "elements": "Si Si O O Si O O Si O Si Si Si O O O O Si Si O O O O Si O O O O O Si O Si O O O O O Si O Si O Si O O O O O O O O O Si O Si Si Si Si O Si O O O O O Si Si O O O O O O Si O O O O O O Hf O O O O O Hf O O Hf O Hf O O Hf O O O Hf Hf O Hf Hf O O Hf O O O O Hf Hf O Hf Hf Hf O O O O Hf O O O O O O O Hf O Hf Hf O O Hf O O O O Hf Hf Hf O Hf O O Pa O O O O Pa O B B O O O", "tags": "100111101110010111010010101001011010100111000111111010001110000100111010112212212112222221111121121222211212222121211112221111112122212121211122111111111111", "positions_angstrom": [[6.834, 4.087, 13.214], [10.06, 7.42, 6.408], [2.42, 7.739, 7.547], [3.658, 8.168, 9.883], [10.173, 0.47, 12.534], [0.828, 3.306, 9.735], [6.139, 5.766, 10.015], [6.4, 3.985, 6.955], [5.309, -0.07, 10.617], [1.2, 4.272, 13.218], [7.504, 1.116, 12.503], [7.18, 6.887, 6.102], [9.618, 8.591, 7.46], [0.998, 3.442, 14.605], [2.889, 2.609, 8.471], [0.734, 9.241, 9.748], [1.171, 2.352, 11.03], [7.478, 5.059, 9.555], [6.654, 5.325, 6.012], [-0.029, 4.625, 12.246], [2.307, 5.9, 5.751], [6.117, 7.909, 5.371], [4.927, 5.269, 11.065], [0.992, 3.598, 6.945], [4.139, 4.232, 10.111], [8.722, 7.001, 5.542], [9.972, 7.06, 10.958], [6.251, 1.048, 8.519], [8.091, 9.01, 7.825], [4.028, 6.45, 11.625], [3.432, 8.661, 8.397], [2.025, 1.017, 10.569], [4.73, 5.2, 16.661], [0.709, 1.144, 8.392], [5.554, 4.518, 12.301], [4.889, 4.062, 7.524], [9.409, 5.853, 12.051], [2.571, 5.163, 8.225], [4.986, 8.916, 5.996], [1.821, 8.017, 11.772], [1.538, 0.088, 9.316], [10.036, 9.484, 11.954], [0.806, 8.001, 5.504], [0.138, 6.085, 7.169], [6.625, 2.439, 6.374], [1.589, 8.774, 16.885], [7.672, 0.924, 10.883], [8.004, 5.196, 12.934], [10.261, 1.718, 11.496], [8.684, 5.105, 10.496], [3.394, 7.925, 11.463], [2.778, 10.134, 8.39], [0.372, 8.387, 11.126], [1.266, 2.675, 8.28], [3.678, 4.028, 8.591], [6.469, 0.862, 6.894], [0.182, -0.526, 15.044], [4.915, -0.075, 12.216], [6.463, 3.87, 14.722], [7.447, 4.266, 8.154], [7.717, 10.283, 6.838], [4.834, 8.659, 7.603], [3.55, 8.438, 5.31], [6.702, 0.194, 9.836], [1.484, 5.181, 6.999], [7.299, 7.582, 7.588], [1.972, 3.125, 12.245], [7.61, 9.436, 9.301], [8.819, 0.744, 13.348], [5.354, 0.035, 5.969], [4.178, 8.994, 12.394], [2.321, 7.546, 5.932], [9.633, -0.129, 18.047], [2.101, 5.585, 13.518], [3.038, 3.611, 22.222], [5.483, 7.105, 22.27], [7.18, 0.108, 18.624], [5.803, 5.353, 20.458], [6.92, 0.105, 20.738], [6.838, 7.303, 14.579], [3.082, 5.35, 20.261], [7.23, 2.668, 12.607], [9.778, 7.026, 18.54], [8.336, 8.853, 20.261], [6.92, 3.604, 20.744], [8.29, 7.106, 22.218], [3.037, 0.106, 22.213], [1.671, 7.102, 20.739], [5.478, 0.101, 22.262], [0.617, 3.667, 16.837], [4.453, 0.195, 18.416], [1.922, 0.212, 18.551], [8.386, 8.682, 18.083], [7.196, 3.662, 18.499], [8.284, 0.107, 22.214], [6.344, 0.081, 12.999], [0.634, 7.008, 17.086], [9.584, 5.353, 21.847], [7.319, 5.473, 16.511], [1.671, 3.604, 20.744], [4.336, 8.851, 21.841], [5.802, 1.855, 20.455], [0.556, 8.854, 20.46], [6.036, 3.648, 16.724], [3.665, 4.091, 14.424], [5.482, 3.6, 22.273], [4.433, 9.146, 16.414], [8.33, 1.858, 20.261], [4.334, 5.352, 21.849], [1.668, 0.105, 20.742], [3.081, 1.861, 20.263], [8.507, 5.379, 18.174], [6.923, 7.103, 20.743], [3.327, 1.92, 18.183], [0.552, 5.353, 20.452], [9.321, 7.89, 16.258], [1.967, 7.044, 18.666], [7.191, 7.072, 18.61], [8.573, 1.83, 18.101], [8.288, 3.611, 22.219], [3.084, 8.851, 20.257], [0.551, 1.854, 20.452], [-0.495, 1.912, 16.629], [1.91, 5.388, 16.715], [4.522, 3.487, 18.309], [9.71, 6.777, 13.405], [0.686, 0.228, 16.865], [6.954, 8.994, 16.676], [9.583, 8.852, 21.848], [3.35, 5.316, 18.157], [0.233, 7.101, 22.269], [0.227, 0.105, 22.271], [4.333, 1.854, 21.848], [4.35, 7.189, 18.072], [0.231, 3.601, 22.269], [9.703, 3.682, 18.311], [3.04, 7.104, 22.212], [3.216, 8.905, 18.109], [9.582, 1.854, 21.846], [8.606, 6.52, 15.0], [7.13, 1.794, 16.697], [5.871, 0.145, 17.009], [5.807, 8.852, 20.45], [8.33, 5.355, 20.261], [3.113, 2.095, 14.514], [2.021, 2.045, 16.568], [2.476, 0.079, 15.043], [1.924, 3.594, 18.57], [4.066, 1.152, 12.827], [5.503, 7.192, 16.14], [4.604, 1.835, 16.191], [1.272, -0.112, 14.414], [3.3, 5.459, 14.23], [1.158, 0.552, 13.218], [3.99, 6.53, 14.624], [9.897, 5.354, 16.326]]}, "run_times": ["melt and quench of 2 cells with the learned potential PET-MAD, 64 runs (156 atoms): 2,902 to 4,770 s each on 4 vCPUs (AMD EPYC).", "r²SCAN relaxation, 127 runs (156 atoms): 248 to 3,036 s each on 16 vCPUs (AMD EPYC, Intel Xeon).", "HSE06 single point, 4 runs (156 atoms): 382 to 562 s each on 16 vCPUs (AMD EPYC)."]}